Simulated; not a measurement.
{"series": "Core levels after adsorption of the compounds MCl4 on Ru(0001), with a quarter layer of O in hcp hollows (2×2)", "what_changes": "the central atom M", "about": "These values are gathered from the members' own records, and the series may have further members that aren't given here. A pair of members is compared in the methods that have both. The methods disagree on it if two put it in opposite orders, each by more than any stated margin, and it's otherwise too close to tell if one is within that margin. Signs are counted likewise. A percentage is null where the mean size is within the margin. Agreement between methods doesn't show that they're right.", "quantities": [{"quantity": "shift of the named atom's line from the free molecule's, in eV", "methods_and_checks": ["Plane-wave PAW DFT in VASP 6.6.1, as the difference of total energies with and without a core hole, corrected on a surface for the hole's periodic images. Each functional takes the same structure, which r²SCAN+rVV10 in our DFT code relaxed, mostly from a learned potential's proposal. Each element's binding energies are tied to one measured line, so the functionals' agreement on their size shows little, and it's their changes between members that test them. The runs have a frozen core, and on our test molecules r²SCAN's 2p shifts of Al, Si, P and S were on average 6 to 7% larger than all-electron PySCF's, by up to 0.6 eV, and some metals' were off by as large a share or more. A small shift whose initial- and final-state parts nearly cancel can be off by a larger one. A member with unlike atoms of an element gives the sort that its note names. Unless the quantity names an element, that atom can be of another element from one member to the next, as the one that binds comes first. Outside metals each face has its own zero, its vacuum level, so a change of binding energy between faces includes that of their potentials, and spectra wouldn't show it as it stands. Members can differ in their site and coverage, and their own records have the known errors."], "members": [{"member": "SiCl4", "note": "2p3/2 of Si in SiCl4, bonded to 4 Cl; counted from free SiCl4's Si bonded to 4 Cl; its sort is unchecked against measurements", "r²SCAN": -1.56, "RPBE": -1.75, "PBEsol": -1.59}, {"member": "TiCl4", "note": "2p3/2 of Ti in TiCl4, bonded to 4 Cl, and to O and Ru of the surface; counted from free TiCl4's Ti bonded to 4 Cl; its own record has a doubt; its sort is unchecked against measurements. The runs have no spin, and for such a Ti cases with and without spin compare poorly.", "RPBE": -4.24, "PBEsol": -3.97}, {"member": "GeCl4", "note": "3d5/2 of Ge in GeCl4, bonded to 4 Cl; counted from free GeCl4's Ge bonded to 4 Cl; its sort is unchecked against measurements", "r²SCAN": -2.8, "RPBE": -2.92, "PBEsol": -2.72}, {"member": "ZrCl4", "note": "3d5/2 of Zr in ZrCl4, bonded to 4 Cl, and to O and Ru of the surface; counted from free ZrCl4's Zr bonded to 4 Cl; its sort is unchecked against measurements", "r²SCAN": -3.2, "RPBE": -3.24, "PBEsol": -3.01}, {"member": "HfCl4", "note": "4f7/2 of Hf in HfCl4, bonded to 4 Cl, and to O of the surface; counted from free HfCl4's Hf bonded to 4 Cl; its sort is unchecked against measurements", "r²SCAN": -2.81, "RPBE": -2.85, "PBEsol": -2.67}]}, {"quantity": "Cl 2p3/2 binding energy from the Fermi level, in eV", "methods_and_checks": ["Plane-wave PAW DFT in VASP 6.6.1, as the difference of total energies with and without a core hole, corrected on a surface for the hole's periodic images. Each functional takes the same structure, which r²SCAN+rVV10 in our DFT code relaxed, mostly from a learned potential's proposal. Each element's binding energies are tied to one measured line, so the functionals' agreement on their size shows little, and it's their changes between members that test them. The runs have a frozen core, and on our test molecules r²SCAN's 2p shifts of Al, Si, P and S were on average 6 to 7% larger than all-electron PySCF's, by up to 0.6 eV, and some metals' were off by as large a share or more. A small shift whose initial- and final-state parts nearly cancel can be off by a larger one. A member with unlike atoms of an element gives the sort that its note names. Unless the quantity names an element, that atom can be of another element from one member to the next, as the one that binds comes first. Outside metals each face has its own zero, its vacuum level, so a change of binding energy between faces includes that of their potentials, and spectra wouldn't show it as it stands. Members can differ in their site and coverage, and their own records have the known errors."], "members": [{"member": "SiCl4", "note": "2p3/2 of Cl in SiCl4, bonded to Si, and to Ru of the surface; its sort is unchecked against measurements", "r²SCAN": 200.28, "RPBE": 200.19, "PBEsol": 200.14}, {"member": "TiCl4", "note": "2p3/2 of Cl in TiCl4, bonded to Ti, and to 3 Ru of the surface; its own record has a doubt; its sort is unchecked against measurements", "r²SCAN": 198.86, "RPBE": 198.9, "PBEsol": 198.96}, {"member": "GeCl4", "note": "2p3/2 of Cl in GeCl4, bonded to Ge, and to Ru of the surface; its sort is unchecked against measurements", "r²SCAN": 199.58, "RPBE": 199.49, "PBEsol": 199.5}, {"member": "ZrCl4", "note": "2p3/2 of Cl in ZrCl4, bonded to Zr, and to 2 Ru of the surface; its sort is unchecked against measurements", "r²SCAN": 198.83, "RPBE": 198.84, "PBEsol": 198.87}, {"member": "HfCl4", "note": "2p3/2 of Cl in HfCl4, bonded to Hf, and to Ru of the surface; its sort is unchecked against measurements", "r²SCAN": 198.58, "RPBE": 198.63, "PBEsol": 198.64}], "agreement": {"margin": 0.1, "all methods": {"on_each_member's_sign": {"agree": 5, "disagree": 0}, "on_each_pair's_order": {"agree": 9, "disagree": 0, "too_close_to_tell": 1}}, "RPBE against r²SCAN": {"on_each_member's_sign": {"agree": 5, "disagree": 0}, "on_each_pair's_order": {"agree": 9, "disagree": 0, "too_close_to_tell": 1}, "mean_difference": -0.016, "mean_absolute_difference_as_percent_of_the_mean_size": 0.0, "mean_absolute_difference_in_changes_between_members_as_percent_of_their_mean_size": 9.9}, "PBEsol against r²SCAN": {"on_each_member's_sign": {"agree": 5, "disagree": 0}, "on_each_pair's_order": {"agree": 9, "disagree": 0, "too_close_to_tell": 1}, "mean_difference": -0.004, "mean_absolute_difference_as_percent_of_the_mean_size": 0.0, "mean_absolute_difference_in_changes_between_members_as_percent_of_their_mean_size": 14.9}}}, {"quantity": "shift from the substrate's own line, of a surface atom that the species has changed, in eV", "methods_and_checks": ["Plane-wave PAW DFT in VASP 6.6.1, as the difference of total energies with and without a core hole, corrected on a surface for the hole's periodic images. Each functional takes the same structure, which r²SCAN+rVV10 in our DFT code relaxed, mostly from a learned potential's proposal. Each element's binding energies are tied to one measured line, so the functionals' agreement on their size shows little, and it's their changes between members that test them. The runs have a frozen core, and on our test molecules r²SCAN's 2p shifts of Al, Si, P and S were on average 6 to 7% larger than all-electron PySCF's, by up to 0.6 eV, and some metals' were off by as large a share or more. A small shift whose initial- and final-state parts nearly cancel can be off by a larger one. A member with unlike atoms of an element gives the sort that its note names. Unless the quantity names an element, that atom can be of another element from one member to the next, as the one that binds comes first. Outside metals each face has its own zero, its vacuum level, so a change of binding energy between faces includes that of their potentials, and spectra wouldn't show it as it stands. Members can differ in their site and coverage, and their own records have the known errors."], "members": [{"member": "SiCl4", "note": "3d5/2 of surface Ru bonded to 9 Ru, and to Cl of the species; its sort is unchecked against measurements", "r²SCAN": -0.43, "RPBE": -0.4, "PBEsol": -0.36}, {"member": "TiCl4", "note": "3d5/2 of surface Ru bonded to 9 Ru, and to Cl of the species; its own record has a doubt; its sort is unchecked against measurements", "r²SCAN": -0.27, "RPBE": -0.24, "PBEsol": -0.22}, {"member": "GeCl4", "note": "3d5/2 of surface Ru bonded to 9 Ru, and to Cl of the species; its sort is unchecked against measurements", "r²SCAN": -0.4, "RPBE": -0.37, "PBEsol": -0.33}, {"member": "ZrCl4", "note": "3d5/2 of surface Ru bonded to 9 Ru, and to Cl of the species; its sort is unchecked against measurements", "r²SCAN": -0.31, "RPBE": -0.28, "PBEsol": -0.25}, {"member": "HfCl4", "note": "3d5/2 of surface Ru bonded to 9 Ru, and to Cl of the species; its sort is unchecked against measurements", "r²SCAN": -0.31, "RPBE": -0.28, "PBEsol": -0.25}], "agreement": {"margin": 0.1, "all methods": {"on_each_member's_sign": {"agree": 5, "disagree": 0}, "on_each_pair's_order": {"agree": 4, "disagree": 0, "too_close_to_tell": 6}}, "RPBE against r²SCAN": {"on_each_member's_sign": {"agree": 5, "disagree": 0}, "on_each_pair's_order": {"agree": 4, "disagree": 0, "too_close_to_tell": 6}, "mean_difference": 0.03, "mean_absolute_difference_as_percent_of_the_mean_size": 8.7, "mean_absolute_difference_in_changes_between_members_as_percent_of_their_mean_size": null}, "PBEsol against r²SCAN": {"on_each_member's_sign": {"agree": 5, "disagree": 0}, "on_each_pair's_order": {"agree": 4, "disagree": 0, "too_close_to_tell": 6}, "mean_difference": 0.062, "mean_absolute_difference_as_percent_of_the_mean_size": 18.0, "mean_absolute_difference_in_changes_between_members_as_percent_of_their_mean_size": null}}}]}